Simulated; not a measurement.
{"formula": "TlCaTiCl6", "space_group": "C2/c", "property": "band gap", "method": {"name": "HSE06, without phonons or spin–orbit coupling, but for the values that name the coupling", "program": "dft", "known_error": "In our tests on 44 magnetic insulators of 3d metals, HSE06 missed the measured gap, mostly an edge of absorption, by 0.7 eV on average, and was usually too wide."}, "notes": ["The least direct gap is taken within one spin.", "Excitations within a partly filled d shell can absorb light far below this gap.", "That is with the moments along c, and is only an estimate, since a magnet's band edges may be other states in the two methods.", "Coordinates of k are in the reciprocal axes of the conventional cell.", "The remaining notes are on the crystal's structure and ground state.", "r²SCAN+U+rVV10 can choose the wrong magnetic order, or give one to a crystal that really has none.", "A U can give moments to a compound with one d electron that really has none, as it does the metal SrVO₃, and VO₂, whose ions really pair.", "With a U, an order of the d orbitals can distort a crystal far more than it really does."], "caution": "The crystal's structure or ground state is in some doubt; see the notes after the results.", "values": {"band_gap_eV": 2.62, "gap_type": "indirect", "valence_top_at": "zone-boundary point k = (0.5, 0.5, 0)", "conduction_bottom_at": "zone-boundary point k = (0, 1, 0)", "least_direct_gap_eV": 2.65, "least_direct_gap_at": "zone-boundary point k = (0, 1, 0)", "band_gap_with_spin_orbit_eV": 2.61, "sizes_of_the_largest_moments_within_atomic_spheres_μB": {"Ti": 0.83}}, "structure": {"cell": {"a": 6.825, "b": 11.694, "c": 13.176, "beta": 90.46}, "sites": [["Tl", "4a", 0, 0, 0], ["Ca", "4e", 0, 0.3322, 0.25], ["Ti", "4e", 0, 0.6681, 0.25], ["Cl", "8f", 0.1285, 0.4849, 0.859], ["Cl", "8f", 0.1653, 0.1954, 0.8599], ["Cl", "8f", 0.209, 0.1774, 0.3589]], "relaxed_in": "r²SCAN+U+rVV10 (U = 1.4 eV on Ti)", "starting_structure": "a calculated one from the Alexandria database"}, "ground_state": {"method": "r²SCAN+U+rVV10", "program": "dft", "energy_above_hull_meV_per_atom": 33, "band_gap_eV": 1.67, "band_gap_with_spin_orbit_eV": 1.66, "magnetic_order": "ferromagnetic", "kind_of_order_is_decided_in_this_method": false}, "notes_on_the_results": {"notes": ["Both edges belong to the majority spin.", "The gap with spin–orbit coupling is HSE06's, less the 0.01 eV that the coupling takes from the gap in r²SCAN+U+rVV10 on this structure.", "The remaining notes are on the crystal's structure and ground state.", "The crystal's relaxation began in space group P-31c with 18 atoms in the primitive cell, and didn't keep that symmetry.", "The magnetic order is undecided, since the lowest states are too close to rank with confidence.", "The gap depends on the order: in r²SCAN+U+rVV10 and on the same k-points, another state, with opposed spins and no net moment, has a gap that is 0.11 eV wider."]}, "run_times": {"this_property": ["HSE06 single point with band energies (18 atoms, 18 k-points, bands at 5 k-points, spin-polarised): 83 s on 16 vCPUs (Intel Xeon)."]}}